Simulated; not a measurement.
{"material": "amorphous SiO₂/largely crystalline HfO₂ with an oxide layer of 50% Al and 50% Hg", "family": "dipole layers between amorphous silica and largely crystalline hafnia", "design": {"dopant": "Hg", "codopant": "Al", "share": 50}, "added_cations_1e14_per_cm2": {"Al": 3.63, "Hg": 3.63}, "method": "Learned potentials made this structure. NEP89 quenched the two films, and PET-MAD relaxed them, and then, with every mass set to 25 u, melted the middle of the stack at 5000 K, held it at 3200 K for 4.5 ps, cooled it to 1400 K in 9 ps and then to 100 K, and relaxed it. r²SCAN at 500 eV (PAW, Γ point, dipole correction) then relaxed it for up to 12 steps, towards 0.12 eV/Å. Atoms tagged 0 stayed where the potentials put them, and those tagged 2 moved as one body. The undoped stacks' and crystalline oxides' values were calculated beforehand in the DFT code, with the same PAW files. A threshold shift is the vacuum step of a blank, which is the same stack with a layer of HfO₂, less this stack's.", "check_against_measurements": "This method missed its check: for six elements, differences between mean shifts were 0.32 V off, where 0.25 was allowed and predicting no change gives 0.44. That supports a large change's direction, and not its size. The other quantities are unchecked. Measured with Al alone, in other stacks: +40 mV for each 10¹⁴/cm² (Suarez-Segovia et al., IEEE Electron Device Letters), and +0.12 V for 0.56 nm of its oxide (Zheng et al., IEEE Transactions on Electron Devices, 2022). No measured shift was compared for Hg.", "limits": "There is no silicon channel, gate metal or fixed charge, and the layer was put at the interface by hand. The potentials have no explicit long-range electrostatics. PET-MAD's energies favour large dipoles more than r²SCAN's do, so it probably exaggerates differences between layers. The slab's free faces can set its gap. The melt's height is fixed by an assumed volume for each oxide, which the added thickness mostly repeats.", "note": "This is one small glass. Its step scatters from glass to glass by 0.6 to 1.2 V, depending on the layer, so only the mean of many is a prediction. A state's shares are as the DFT code divides it among the atoms, and another division would give other shares.", "zero_of_the_shifts": "The blank only adds HfO₂ to HfO₂, which should shift nothing, yet its vacuum step lies 0.26 ± 0.05 V from that of the stack with no layer, for an unknown cause. So the zero of these shifts is unsure by about that much, and those from the blank were mostly more negative than the measured ones.", "threshold_shift_of_all_cells_V": {"mean": -0.323, "standard_error": 0.075, "cells": 103, "mean_from_the_stack_with_no_layer": -0.052}, "r2SCAN": {"vacuum_step_hafnia_less_silica_eV": -0.788, "slab_gap_eV": 1.1, "highest_filled_state_shares": {"O": 0.95, "Si": 0.0, "Hf": 0.05, "Hg": 0.0, "Al": 0.0}, "lowest_empty_state_shares": {"O": 0.44, "Si": 0.02, "Hf": 0.01, "Hg": 0.52, "Al": 0.01}, "threshold_shift_V": -0.507, "largest_force_left_eV_per_angstrom": 0.237, "dopants": {"Al": {"effective_coordination_number": 4.24, "oxygen_bond_angstrom": 1.789, "share_of_its_oxygens_on_Si": 0.23, "share_of_its_oxygens_on_Hf": 0.54}, "Hg": {"effective_coordination_number": 2.54, "oxygen_bond_angstrom": 2.081, "share_of_its_oxygens_on_Si": 0.67, "share_of_its_oxygens_on_Hf": 0.22}}, "Si_O_Si_bridges": 42, "oxygens_on_one_Si": 12, "O_O_bonds": 0}, "structure_from_the_learned_potentials": {"cell_angstrom": [10.5, 10.5, 29.0], "elements": "O O Si O O O O Si O O O Si O O O Si O Si Si O O O O O O O Si O Si Si O O O Si O O Si O Si O Si O O O O Si O O Si O Si O O O O Si O O Si O O Si Si O O Si Si O Si Si O O O O Hf O O O O O O O O O Hf Hf O Hf Hf O O Hf O Hf O O O Hf O Hf Hf O O O O O O Hf Hf O O O Hf Hf O O Hf O Hf O O Hf O O O Hf O O O O Hf Hf O Hf O O O Hf O O O O Hf Hf O O O O Hg O Al Al O Al Hg O O O Al O Hg Hg", "tags": "100010011000011001001011001001101010111110011001111100111000010011110011221211122212221211122112112121212221221112121211222212211112221121112121111111111111111111", "positions_angstrom": [[6.526, 9.201, 9.973], [10.329, 9.98, 5.59], [3.38, 1.358, 6.294], [6.757, 5.049, 8.487], [0.85, 9.15, 10.05], [6.169, 8.656, 5.79], [4.841, 9.188, 7.973], [4.329, 8.867, 11.953], [1.564, 4.41, 12.145], [3.032, 5.545, 5.365], [8.821, 7.913, 5.666], [7.364, 7.682, 6.334], [7.902, 3.769, 6.518], [8.439, 7.335, 10.37], [2.896, 2.427, 10.524], [0.332, 0.782, 6.409], [10.494, 8.426, 7.699], [4.003, 2.136, 9.357], [10.331, 9.633, 8.788], [9.469, 2.91, 8.515], [9.417, 3.697, 11.187], [4.723, 3.605, 9.115], [6.1, 5.244, 10.902], [4.986, 0.873, 9.748], [10.488, 4.592, 6.81], [1.016, 7.548, 5.4], [8.768, 2.741, 9.981], [3.54, 8.05, 6.028], [9.413, 3.357, 6.954], [5.272, 5.866, 12.15], [0.886, 1.986, 12.18], [0.295, 0.471, 8.012], [9.09, 2.215, 13.515], [10.304, 8.426, 6.068], [5.239, 10.07, 12.501], [1.853, 0.997, 5.973], [1.269, 8.626, 11.584], [2.785, 6.187, 13.974], [2.219, 2.906, 11.959], [7.165, 2.969, 9.935], [9.807, 2.323, 12.078], [9.912, 2.078, 6.086], [6.963, 6.157, 6.03], [5.945, 5.096, 13.42], [0.876, 4.823, 9.31], [3.625, 4.202, 6.132], [1.872, 6.428, 7.531], [5.159, 7.487, 12.336], [7.818, 8.447, 9.397], [4.051, 8.956, 10.357], [6.132, 4.203, 9.687], [1.457, 6.971, 11.664], [3.558, 1.579, 7.9], [3.666, 2.724, 5.442], [6.76, 3.689, 15.669], [5.11, 9.764, 9.459], [3.221, 2.795, 13.198], [4.324, 0.111, 5.826], [2.386, 6.914, 6.047], [5.187, 4.408, 6.499], [7.48, 7.823, 7.933], [2.339, 5.803, 12.436], [4.714, 9.126, 6.371], [2.556, 3.998, 7.355], [3.761, 5.486, 11.73], [2.413, 6.152, 15.592], [6.632, 5.19, 14.922], [9.019, 0.256, 15.831], [6.7, 4.818, 6.876], [1.29, 4.928, 7.767], [6.373, 8.489, 16.771], [8.806, 9.727, 9.189], [6.348, 5.734, 23.57], [1.098, 8.488, 21.81], [9.606, 5.748, 16.179], [1.09, 5.76, 21.618], [9.117, 7.803, 16.653], [9.789, 1.859, 19.619], [9.708, 7.156, 19.6], [4.602, 8.49, 21.798], [4.601, 0.514, 21.613], [6.348, 0.484, 23.566], [7.529, 9.06, 14.443], [2.846, 5.735, 23.564], [9.851, 9.608, 22.107], [8.096, 1.77, 23.203], [2.76, 7.198, 19.709], [8.097, 7.019, 23.2], [1.162, 0.877, 19.464], [6.266, 1.804, 19.316], [0.811, 6.366, 15.452], [4.598, 1.772, 23.197], [4.597, 3.238, 21.808], [1.068, 6.041, 19.491], [6.591, 4.445, 19.815], [9.848, 8.172, 23.635], [8.261, 4.966, 17.795], [4.577, 0.639, 19.56], [6.346, 8.175, 23.622], [2.695, 3.617, 18.011], [4.598, 7.024, 23.192], [4.676, 9.144, 14.848], [6.346, 2.925, 23.631], [2.494, 4.521, 19.751], [1.094, 3.235, 21.807], [9.845, 5.73, 23.57], [8.104, 8.484, 21.81], [9.986, 8.674, 18.317], [9.843, 4.354, 22.1], [9.845, 2.923, 23.628], [8.045, 9.751, 18.043], [9.825, 4.553, 19.988], [7.998, 5.964, 19.57], [2.844, 4.356, 22.1], [9.839, 9.902, 19.974], [2.851, 8.174, 23.621], [8.318, 2.18, 15.37], [9.851, 0.482, 23.579], [9.834, 3.384, 18.207], [3.008, 1.847, 19.376], [2.845, 2.924, 23.627], [2.851, 9.607, 22.096], [8.104, 0.509, 21.622], [4.599, 5.759, 21.615], [3.278, 7.443, 16.376], [1.096, 1.771, 23.199], [2.852, 0.483, 23.564], [2.84, 4.832, 16.39], [4.61, 9.568, 18.244], [8.08, 2.18, 17.659], [6.466, 3.478, 18.055], [6.348, 4.356, 22.102], [8.094, 3.231, 21.807], [1.095, 7.021, 23.199], [6.408, 9.905, 20.01], [1.085, 2.343, 17.91], [8.095, 5.759, 21.618], [2.744, 8.538, 18.372], [2.778, 9.915, 20.003], [6.506, 1.113, 14.605], [1.093, 0.512, 21.618], [9.627, 3.583, 16.046], [6.354, 9.607, 22.096], [8.082, 0.742, 19.454], [0.575, 4.952, 17.805], [1.049, 7.472, 17.94], [1.146, 9.958, 18.027], [8.168, 5.716, 14.834], [9.932, 6.087, 9.909], [6.733, 7.329, 19.204], [6.092, 9.916, 14.037], [7.945, 9.099, 16.143], [2.714, 9.038, 12.36], [6.351, 8.857, 18.505], [10.143, 9.93, 14.277], [4.606, 3.144, 17.662], [0.058, 9.142, 12.479], [5.638, 6.14, 15.733], [5.043, 7.763, 15.879], [9.166, 1.395, 10.842], [4.923, 2.102, 13.859], [2.431, 9.629, 14.797]]}, "structure_after_r2SCAN": {"cell_angstrom": [10.5, 10.5, 29.0], "elements": "O O Si O O O O Si O O O Si O O O Si O Si Si O O O O O O O Si O Si Si O O O Si O O Si O Si O Si O O O O Si O O Si O Si O O O O Si O O Si O O Si Si O O Si Si O Si Si O O O O Hf O O O O O O O O O Hf Hf O Hf Hf O O Hf O Hf O O O Hf O Hf Hf O O O O O O Hf Hf O O O Hf Hf O O Hf O Hf O O Hf O O O Hf O O O O Hf Hf O Hf O O O Hf O O O O Hf Hf O O O O Hg O Al Al O Al Hg O O O Al O Hg Hg", "tags": "100010011000011001001011001001101010111110011001111100111000010011110011221211122212221211122112112121212221221112121211222212211112221121112121111111111111111111", "positions_angstrom": [[6.514, 9.221, 9.983], [10.329, 9.98, 5.59], [3.38, 1.358, 6.294], [6.757, 5.049, 8.487], [0.7, 9.216, 10.155], [6.169, 8.656, 5.79], [4.841, 9.188, 7.973], [4.25, 8.783, 11.809], [1.331, 4.345, 11.95], [3.032, 5.545, 5.365], [8.821, 7.913, 5.666], [7.364, 7.682, 6.334], [7.902, 3.769, 6.518], [8.434, 7.375, 10.378], [2.81, 2.388, 10.483], [0.332, 0.782, 6.409], [10.494, 8.426, 7.699], [3.978, 2.141, 9.351], [10.331, 9.633, 8.788], [9.469, 2.91, 8.515], [9.311, 3.625, 11.203], [4.723, 3.605, 9.115], [5.987, 5.228, 10.88], [4.947, 0.874, 9.768], [10.488, 4.592, 6.81], [1.016, 7.548, 5.4], [8.721, 2.701, 9.947], [3.54, 8.05, 6.028], [9.413, 3.357, 6.954], [5.028, 5.804, 12.037], [0.73, 1.896, 12.152], [0.295, 0.471, 8.012], [8.844, 2.03, 13.458], [10.304, 8.426, 6.068], [5.036, 10.047, 12.383], [1.853, 0.997, 5.973], [1.148, 8.55, 11.56], [2.401, 6.14, 13.799], [2.023, 2.858, 11.86], [7.126, 2.948, 9.896], [9.635, 2.227, 12.071], [9.912, 2.078, 6.086], [6.963, 6.157, 6.03], [5.484, 4.956, 13.334], [0.84, 4.825, 9.299], [3.625, 4.202, 6.132], [1.872, 6.428, 7.531], [5.031, 7.42, 12.265], [7.8, 8.466, 9.382], [4.012, 8.898, 10.229], [6.12, 4.195, 9.666], [1.173, 6.916, 11.53], [3.558, 1.579, 7.9], [3.666, 2.724, 5.442], [6.267, 3.607, 15.523], [5.104, 9.778, 9.439], [2.974, 2.922, 13.146], [4.324, 0.111, 5.826], [2.386, 6.914, 6.047], [5.187, 4.408, 6.499], [7.48, 7.823, 7.933], [2.078, 5.732, 12.246], [4.714, 9.126, 6.371], [2.556, 3.998, 7.355], [3.515, 5.54, 11.532], [1.871, 6.069, 15.376], [6.147, 5.116, 14.83], [8.476, 0.162, 15.714], [6.7, 4.818, 6.876], [1.29, 4.928, 7.767], [5.8, 8.454, 16.616], [8.789, 9.733, 9.136], [5.718, 5.743, 23.401], [0.468, 8.497, 21.64], [9.114, 5.746, 16.055], [0.46, 5.769, 21.449], [8.589, 7.776, 16.494], [9.175, 1.87, 19.488], [9.107, 7.154, 19.417], [3.972, 8.499, 21.629], [3.971, 0.524, 21.444], [5.719, 0.493, 23.396], [7.072, 8.956, 14.335], [2.216, 5.744, 23.395], [9.221, 9.617, 21.938], [7.466, 1.78, 23.034], [2.145, 7.201, 19.582], [7.467, 7.029, 23.031], [0.547, 0.885, 19.302], [5.66, 1.766, 19.072], [0.298, 6.379, 15.181], [3.968, 1.782, 23.027], [3.967, 3.247, 21.638], [0.465, 6.039, 19.34], [6.001, 4.423, 19.626], [9.218, 8.182, 23.466], [7.686, 4.96, 17.617], [3.985, 0.607, 19.404], [5.716, 8.184, 23.453], [2.104, 3.586, 17.855], [3.968, 7.034, 23.022], [4.207, 9.037, 14.665], [5.716, 2.934, 23.462], [1.869, 4.511, 19.558], [0.464, 3.244, 21.638], [9.215, 5.74, 23.401], [7.474, 8.494, 21.64], [9.413, 8.664, 18.168], [9.213, 4.364, 21.931], [9.215, 2.932, 23.458], [7.452, 9.71, 17.885], [9.219, 4.568, 19.809], [7.391, 5.952, 19.408], [2.215, 4.365, 21.931], [9.234, 9.916, 19.786], [2.221, 8.183, 23.452], [7.863, 2.153, 15.303], [9.221, 0.491, 23.41], [9.236, 3.391, 18.088], [2.437, 1.825, 19.114], [2.216, 2.933, 23.458], [2.221, 9.616, 21.927], [7.474, 0.518, 21.453], [3.969, 5.769, 21.445], [2.713, 7.404, 16.121], [0.466, 1.78, 23.03], [2.222, 0.492, 23.395], [2.233, 4.76, 16.176], [4.013, 9.515, 18.074], [7.553, 2.135, 17.466], [5.883, 3.455, 17.893], [5.718, 4.365, 21.932], [7.464, 3.24, 21.638], [0.465, 7.031, 23.03], [5.799, 9.897, 19.828], [0.462, 2.34, 17.76], [7.465, 5.768, 21.449], [2.141, 8.546, 18.27], [2.16, 9.929, 19.826], [6.083, 1.028, 14.606], [0.464, 0.522, 21.449], [9.108, 3.587, 15.884], [5.725, 9.616, 21.927], [7.497, 0.723, 19.308], [-0.021, 4.967, 17.618], [0.485, 7.471, 17.757], [0.547, 9.967, 17.85], [7.648, 5.696, 14.727], [9.817, 6.04, 9.801], [6.106, 7.296, 19.028], [5.676, 9.883, 13.98], [7.395, 9.04, 16.066], [2.641, 8.887, 12.182], [5.748, 8.83, 18.358], [9.4, 9.859, 14.101], [4.033, 3.238, 17.458], [0.309, 9.04, 12.886], [5.105, 6.038, 15.625], [4.532, 7.654, 15.743], [9.056, 1.326, 10.788], [4.558, 2.088, 13.872], [2.025, 8.994, 14.415]]}, "run_times": ["melt and quench of 2 cells with the learned potential PET-MAD, 64 runs (162 atoms): 2,296 to 6,358 s each on 4 vCPUs (AMD EPYC, Intel Xeon).", "r²SCAN relaxation, 126 runs (162 atoms): 115 to 1,462 s each on 16 vCPUs (AMD EPYC, Intel Xeon).", "HSE06 single point, 4 runs (162 atoms): 617 to 666 s each on 16 vCPUs (AMD EPYC)."]}